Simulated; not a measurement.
{"reaction": "Ru(EtCp)(dmpd) + H2O → Ru(EtCp)(OH) + Hdmpd", "what": "Exchange of dmpd in (2,4-dimethylpentadienyl)(ethylcyclopentadienyl)ruthenium (DER) with H2O, in the gas", "ligands": {"EtCp": "ethylcyclopentadienyl", "dmpd": "2,4-dimethylpentadienyl", "OH": "hydroxo"}, "about": "Each species is calculated as one uncharged molecule in vacuum, in its lowest form found, whatever its form in a real solid, liquid or vapour. Molecules are chosen to fill series, and some have never been made.", "series": ["Exchange of dmpd in Ru(EtCp)(dmpd) with a co-reactant, in the gas"], "method": {"program": "The DFT code, in Gaussian basis sets, with all electrons and scalar relativity (X2C).", "structures": "Shapes, conformers and spins were searched with the learned potential OrbMol-v2. The lowest few of each spin were then relaxed in PBE0-D3(BJ), which also gave the harmonic vibrations. That used x2c-TZVPPall on C and H, and the energies' basis on other atoms.", "energies": "Single points on those structures, each with a search for lower electronic states, in x2c-TZVPPall (quadruple zeta from K on) with added diffuse functions, and with no counterpoise correction. Open shells are unrestricted, and so is a singlet where that lowers it. Each species has the spin that is lowest in ωB97M-V, which is the main method. ωB97M(2) is a double hybrid. Its second-order term can fail badly for a partly filled d shell, above all in the first row.", "CCSD(T)": "On restricted Hartree–Fock orbitals, in x2c-TZVPPall, plus MP2's change on going to x2c-QZVPPall with added diffuse functions. Hf to Hg instead have cc-pwCVTZ-PP and cc-pwCVQZ-PP, with core potentials. The valence is correlated, with any shells just under it, and the rest is frozen. It isn't extrapolated to a complete basis.", "thermal_terms": "An ideal gas at 1 bar, of rigid rotors with PBE0-D3(BJ)'s unscaled harmonic vibrations. The entropy of modes under about 100 cm⁻¹ is damped by Grimme's formula. Only one conformer counts, so entropies and free energies of floppy molecules are rough. All the methods share these terms, and the spin–orbit shift.", "charges_and_bond_orders": "Intrinsic charges and spin populations come from the DFT code's own form of intrinsic atomic orbitals, and bond orders are Wiberg–Mayer indices in similar orbitals.", "spin_orbit_coupling": "Its shift is that of self-consistent two-component PBE0, in a triple-zeta basis with spin–orbit core potentials on heavy atoms. A light degenerate radical has its first-order lowering instead, and a free F, Cl or Br atom has its hydride's shift plus that lowering (an atom's from the DFT code's built-in PBE atom)."}, "check_against_measurements": "This reaction counts as unchecked, as the check had too few cases like it. On 30 measured exchange enthalpies (nearly all the mean, per ligand, of replacing all of a centre's halides, methyls or hydrides with HF or water), ωB97M-V is off by a mean of 5 kJ/mol (11%), and passes the marks that were set beforehand.", "check_of_the_search": "Of 139 random reactions that were searched again, with 2.5 times the effort and other random starts, 0 of 263 species and 2 of 32 saddles came out over 4 kJ/mol lower. The largest fall in a barrier was 41 kJ/mol (13%). The reaction enthalpies moved by a mean of 0.1 kJ/mol (0.04%). That leaves out 1 whose repeat hadn't ended.", "products_less_reactants": {"enthalpy_at_298_K_kJ_per_mol": {"ωB97M-V": 184.1, "PBE0-D3(BJ)": 189.6, "r²SCAN-D4": 179.1, "ωB97M(2)": 213.9, "CCSD(T)": 203.8}, "agreement": "The 5 values agree on its sign. They span 35 kJ/mol, or 19% of ωB97M-V's.", "its_parts_kJ_per_mol": {"ωB97M-V electronic energy": 185.6, "spin–orbit shift": -0.3, "PBE0-D3(BJ) zero-point energy": -0.7, "heating to 298 K": -0.5}, "PBE0-D3(BJ)_entropy_at_298_K_J_per_mol_K": 82, "ωB97M-V_Gibbs_energy_at_1_bar_kJ_per_mol": {"298 K": 160, "500 K": 144, "700 K": 129}, "D3(BJ)_dispersion's_part_of_PBE0's_value_kJ_per_mol": 25.4}, "barrier": {"path": "One step, in the reactant's spin, in which one molecule of the co-reactant binds to the centre, and passes a hydrogen to the leaving ligand's donor atom. No other mechanism was searched, and one may be faster. Any complex of the two reactants isn't calculated here. Where a Lewis acid meets a base such as NH3 or H2O, the barrier from their complex can be higher by 100 kJ/mol or more.", "search": "It's the lowest found in 32 tries with the learned potential OrbMol-v2, refined in PBE0-D3(BJ). Only the potential's own saddle, which lies close by, was followed downhill to both sides.", "check_against_measurements": "This kind of step is unchecked, as the check had no such case. A check on 9 measured activation energies (of β-hydride elimination from alkyls of B, Al and Ga, and of the decay of SiH4, Si2H6 and GeH4) missed its marks, as only 5 gave a saddle in PBE0. With ωB97M-V added for such saddles, 9 of the same cases give one, and ωB97M-V is off by a mean of 10 kJ/mol (6.3%), and most on Si2H6, whose saddle lies under its products. Its changes between like molecules are 83% off, and too few are clear for a verdict.", "notes": ["In enthalpy the saddle lies below the separate products, so parting those takes more than this barrier."], "from_the_separate_reactants_to_the_saddle_without_tunnelling": {"enthalpy_at_298_K_kJ_per_mol": {"ωB97M-V": 94.0, "PBE0-D3(BJ)": 80.7, "r²SCAN-D4": 57.1, "ωB97M(2)": 96.8, "CCSD(T)": 99.8}, "agreement": "The 5 values agree on its sign. They span 43 kJ/mol, or 45% of ωB97M-V's.", "its_parts_kJ_per_mol": {"ωB97M-V electronic energy": 102.9, "spin–orbit shift": -0.2, "PBE0-D3(BJ) zero-point energy": -3.7, "heating to 298 K": -5.1}, "PBE0-D3(BJ)_entropy_at_298_K_J_per_mol_K": -159, "ωB97M-V_Gibbs_energy_at_1_bar_kJ_per_mol": {"298 K": 141, "500 K": 174, "700 K": 206}, "D3(BJ)_dispersion's_part_of_PBE0's_value_kJ_per_mol": -10.8}, "saddle_in_PBE0-D3(BJ)": {"imaginary_wavenumber_cm⁻¹": 1185, "breaking": [{"bond": "O–H", "length_Å": 1.251, "order": 0.39}, {"bond": "Ru–C", "length_Å": 3.392, "order": 0.06}], "forming": [{"bond": "C–H", "length_Å": 1.346, "order": 0.46}, {"bond": "Ru–O", "length_Å": 2.097, "order": 0.4}], "moving_hydrogen's_intrinsic_charge_e": 0.29, "centre's_intrinsic_charge_e": 0.72, "atoms_Å": "Ru 0.000 0.000 0.000; C -1.674 1.087 0.801; C -1.851 1.064 -0.625; C -2.998 0.427 -1.336; C -2.694 0.017 -2.766; C -0.749 1.716 -1.214; C 0.132 2.141 -0.171; C -0.452 1.774 1.075; H -2.377 0.712 1.528; H -3.311 -0.450 -0.765; H -3.841 1.127 -1.317; H -1.864 -0.690 -2.784; H -2.432 0.877 -3.385; H -3.561 -0.463 -3.221; H -0.583 1.843 -2.271; H 1.054 2.685 -0.305; H -0.051 1.986 2.055; C 1.293 -2.871 -1.263; C 1.712 -1.564 -1.592; C 1.721 -1.216 -3.053; C 2.065 -0.525 -0.713; C 1.960 -0.400 0.713; C 2.791 0.650 1.388; C 1.046 -1.183 1.462; H 1.262 -3.572 -2.092; H 1.660 -3.301 -0.336; H 0.815 -1.586 -3.538; H 2.568 -1.704 -3.544; H 1.789 -0.142 -3.222; H 2.543 0.326 -1.190; H 3.003 1.493 0.729; H 3.750 0.219 1.693; H 2.300 1.023 2.288; H 0.870 -2.224 1.229; H 0.959 -0.944 2.517; O -0.915 -1.813 -0.525; H 0.035 -2.510 -0.945; H -1.212 -2.239 0.281"}}, "rates": {"method": "Transition-state theory for this one path, with no tunnelling or recrossing, for a free precursor molecule in 100 Pa of the co-reactant. It's capped where the step or its reverse would outrun the collisions of hard spheres 5 Å across. Where the two bind by over about 90 kJ/mol, most of the precursor can be held as their complex, and reacts more slowly than this. It's the forward rate alone, in the high-pressure limit, so a small molecule at a reactor's pressure can be far slower, and a surface far faster. The rates aren't checked against measurements, and an error of 10 kJ/mol changes one 8-fold at 300 °C. The methods share their entropies, whose error can be tenfold too, and isn't in the spread.", "200 °C": {"log10_of_the_rate_per_s": {"ωB97M-V": -9.4, "PBE0-D3(BJ)": -10.1, "r²SCAN-D4": -8.9, "ωB97M(2)": -12.7, "CCSD(T)": -11.6}, "spread_across_methods_in_powers_of_ten": 3.8, "in_ωB97M-V": {"set_by": "the products' parting", "ΔH_kJ_per_mol": 183, "log10_of_the_prefactor_of_exp(−ΔH/RT)_per_s": 10.8}}, "300 °C": {"log10_of_the_rate_per_s": {"ωB97M-V": -6.9, "PBE0-D3(BJ)": -6.5, "r²SCAN-D4": -5.5, "ωB97M(2)": -8.7, "CCSD(T)": -7.8}, "spread_across_methods_in_powers_of_ten": 3.2, "in_ωB97M-V": {"set_by": "the saddle", "ΔH_kJ_per_mol": 95, "log10_of_the_prefactor_of_exp(−ΔH/RT)_per_s": 1.8}}, "400 °C": {"log10_of_the_rate_per_s": {"ωB97M-V": -5.5, "PBE0-D3(BJ)": -4.5, "r²SCAN-D4": -3.2, "ωB97M(2)": -5.9, "CCSD(T)": -6.0}, "spread_across_methods_in_powers_of_ten": 2.8, "in_ωB97M-V": {"set_by": "the saddle", "ΔH_kJ_per_mol": 96, "log10_of_the_prefactor_of_exp(−ΔH/RT)_per_s": 1.9}}}, "species": [{"species": "Ru(EtCp)(dmpd)", "name": "(2,4-dimethylpentadienyl)(ethylcyclopentadienyl)ruthenium (DER)", "formula": "C14H20Ru", "spin": "singlet", "spins_tried": ["singlet", "triplet", "quintet"], "starts_relaxed": {"by the learned potential": 50, "by DFT, until clearly higher": 10}, "in_PBE0-D3(BJ)": {"bonds_to_the_centre": [{"ligand": "EtCp", "count": 1, "binds": "by 5 of its 5 possible donor atoms", "distances_Å": {"Ru–C": [2.184, 2.194, 2.194, 2.196, 2.214]}, "sum_of_those_bonds'_orders": 1.52, "ligand's_intrinsic_charge_e": -0.28}, {"ligand": "dmpd", "count": 1, "binds": "by 5 of its 5 possible donor atoms", "distances_Å": {"Ru–C": [2.143, 2.145, 2.157, 2.158, 2.165]}, "sum_of_those_bonds'_orders": 2.08, "ligand's_intrinsic_charge_e": -0.38}], "angles_degrees": {"EtCp–Ru–dmpd": [174]}, "centre's_charge_e": {"intrinsic": 0.66, "Bader": 0.68}, "dipole_moment_D": 0.98, "highest_filled_level_eV": -5.67, "orbital_gap_eV": 5.46, "zero_point_energy_kJ_per_mol": 794.5, "entropy_at_298_K_J_per_mol_K": 512, "strongest_harmonic_infrared_bands_[cm⁻¹,km/mol]": [[820, 31], [3029, 32], [3039, 72], [3126, 64], [3135, 68]], "atoms_Å": "Ru 0.000 0.000 0.000; C -0.755 1.883 0.842; C -1.859 0.993 0.677; C -2.767 0.521 1.766; C -3.389 -0.841 1.517; C -1.957 0.697 -0.707; C -0.925 1.401 -1.398; C -0.184 2.142 -0.436; H -0.428 2.300 1.782; H -2.206 0.508 2.704; H -3.559 1.267 1.899; H -2.611 -1.591 1.367; H -4.023 -0.834 0.629; H -4.010 -1.144 2.361; H -2.685 0.043 -1.160; H -0.755 1.388 -2.463; H 0.648 2.797 -0.640; C 0.215 -1.853 -1.083; C 1.432 -1.118 -1.140; C 2.002 -0.680 -2.457; C 2.065 -0.649 0.047; C 1.511 -0.682 1.359; C 2.156 0.170 2.414; C 0.302 -1.384 1.628; H -0.303 -1.953 -2.033; H 0.102 -2.718 -0.447; H 1.209 -0.567 -3.197; H 2.696 -1.436 -2.837; H 2.540 0.266 -2.378; H 2.931 -0.011 -0.092; H 2.676 1.029 1.987; H 2.882 -0.421 2.982; H 1.409 0.532 3.120; H 0.166 -2.413 1.333; H -0.154 -1.153 2.588"}}, {"species": "H2O", "name": "water", "formula": "H2O", "smiles": "O", "spin": "singlet"}, {"species": "Ru(EtCp)(OH)", "name": "(ethylcyclopentadienyl)(hydroxo)ruthenium", "formula": "C7H10ORu", "spin": "singlet", "spins_tried": ["singlet", "triplet", "quintet"], "starts_relaxed": {"by the learned potential": 50, "by DFT, until clearly higher": 7}, "in_PBE0-D3(BJ)": {"bonds_to_the_centre": [{"ligand": "EtCp", "count": 1, "binds": "by 5 of its 5 possible donor atoms", "distances_Å": {"Ru–C": [2.072, 2.089, 2.109, 2.134, 2.165]}, "sum_of_those_bonds'_orders": 2.38, "ligand's_intrinsic_charge_e": -0.14}, {"ligand": "OH", "count": 1, "distances_Å": {"Ru–O": 1.873}, "bond_order": 0.79, "relaxed_force_constant_N_per_m": 325, "ligand's_intrinsic_charge_e": -0.46}], "angles_degrees": {"EtCp–Ru–O": [158]}, "centre's_charge_e": {"intrinsic": 0.59, "Bader": 0.76}, "dipole_moment_D": 1.82, "highest_filled_level_eV": -5.76, "orbital_gap_eV": 4.68, "zero_point_energy_kJ_per_mol": 405.6, "entropy_at_298_K_J_per_mol_K": 405, "strongest_harmonic_infrared_bands_[cm⁻¹,km/mol]": [[519, 28], [616, 200], [856, 37], [3129, 50], [3893, 65]], "atoms_Å": "Ru 0.000 0.000 0.000; C -0.155 -1.350 -1.564; C -1.109 -1.685 -0.543; C -1.207 -2.960 0.225; C 0.131 -3.613 0.527; C -2.009 -0.575 -0.437; C -1.626 0.420 -1.367; C -0.473 -0.044 -2.055; H 0.659 -1.972 -1.905; H -1.741 -2.759 1.158; H -1.837 -3.655 -0.343; H 0.764 -2.936 1.103; H 0.664 -3.877 -0.388; H -0.007 -4.530 1.103; H -2.822 -0.501 0.268; H -2.085 1.389 -1.485; H 0.075 0.501 -2.810; O 1.489 0.084 1.133; H 2.248 -0.474 1.303"}}, {"species": "Hdmpd", "name": "2,4-dimethyl-1,3-pentadiene", "formula": "C7H12", "smiles": "C=C(C)C=C(C)C", "spin": "singlet"}], "run_times": ["search over shapes, conformers and spins, with the learned potential OrbMol-v2, 4 runs (3 to 35 atoms): 13 to 412 s each on 4 vCPUs (AMD EPYC).", "PBE0-D3(BJ) relaxations and vibrations, in the DFT code (35 atoms): 1,211 s on 16 vCPUs (AMD EPYC).", "single points in four functionals, with PBE0's charges and bond orders, in the DFT code, 2 runs (35 to 38 atoms): 325 to 489 s each on 16 vCPUs (AMD EPYC).", "PBE0-D3(BJ) relaxations and vibrations, in the DFT code (3 atoms): 7 s on 4 vCPUs (AMD EPYC).", "single points in four functionals, with PBE0's charges and bond orders, in the DFT code (3 atoms): 13 s on 4 vCPUs (AMD EPYC).", "PBE0-D3(BJ) relaxations and vibrations, in the DFT code, 2 runs (19 atoms): 32 to 897 s each on 8 vCPUs (AMD EPYC).", "single points in four functionals, with PBE0's charges and bond orders, in the DFT code, 2 runs (19 atoms): 45 to 559 s each on 8 vCPUs (AMD EPYC).", "PBE0 single points without and with spin–orbit coupling, in the DFT code, 2 runs (35 to 38 atoms): 20 to 33 s each on 16 vCPUs (AMD EPYC).", "CCSD(T) in a triple-zeta basis, and MP2 in a quadruple-zeta one, in the DFT code, 2 runs (35 to 38 atoms): 172 to 184 s each on one H200.", "PBE0 single points without and with spin–orbit coupling, in the DFT code, 2 runs (3 to 19 atoms): 3 to 7 s each on 4 vCPUs (AMD EPYC).", "CCSD(T) in a triple-zeta basis, and MP2 in a quadruple-zeta one, in the DFT code (3 atoms): 3 s on 4 vCPUs (AMD EPYC).", "PBE0 single points without and with spin–orbit coupling, in the DFT code (19 atoms): 25 s on 8 vCPUs (AMD EPYC).", "CCSD(T) in a triple-zeta basis, and MP2 in a quadruple-zeta one, in the DFT code (19 atoms): 378 s on 32 vCPUs (AMD EPYC).", "CCSD(T) in a triple-zeta basis, and MP2 in a quadruple-zeta one, in the DFT code (19 atoms): 115 s on 16 vCPUs (AMD EPYC).", "search for the saddle point, with the learned potential OrbMol-v2 (38 atoms): 1,808 s on 4 vCPUs (AMD EPYC).", "PBE0-D3(BJ) saddle search and vibrations, in the DFT code (38 atoms): 392 s on 16 vCPUs (AMD EPYC)."]}